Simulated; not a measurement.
{"formula": "CaHg2CdF8", "space_group": "I-4m2", "property": "electric field gradients and quadrupole couplings", "method": {"name": "r²SCAN", "program": "dft", "known_error": "These runs use's own PAW data, which differ from the ground state's."}, "notes": ["The gradients are for atoms at rest. Vzz is the tensor's principal value of largest size. A coupling is the size of eQVzz/h, for the isotope's tabulated quadrupole moment Q (Stone, IAEA, INDC(NDS)-0833, 2021). A site's number counts its element's sites in the structure's order.", "Spin–orbit coupling is left out, which can move the gradients at and beside Hg. In our tests it moved some heavy elements' by next to nothing, and Bi's in Bi₂Se₃ by over half.", "The remaining notes are on the crystal's structure and ground state.", "The gap of a halide in r²SCAN is typically 25 to 35% too narrow, by our tests.", "With spin–orbit coupling a gap in r²SCAN is usually too narrow, so it needn't be nearer the real one than the gap without."], "values": {"sites": {"Ca": {"Vzz_1e21_V_per_m2": -0.191, "asymmetry": 0.0, "isotope": "43Ca", "quadrupole_coupling_size_MHz": 0.188, "highest_NQR_line_MHz": 0.04}, "Hg1": {"Vzz_1e21_V_per_m2": 0.54, "asymmetry": 0.0, "Vzz_axis": "along c", "isotope": "201Hg", "quadrupole_coupling_size_MHz": 5.1, "highest_NQR_line_MHz": 2.55}, "Hg2": {"Vzz_1e21_V_per_m2": 1.16, "asymmetry": 0.0, "Vzz_axis": "along c", "isotope": "201Hg", "quadrupole_coupling_size_MHz": 10.9, "highest_NQR_line_MHz": 5.44}, "Cd": {"Vzz_1e21_V_per_m2": -0.24, "asymmetry": 0.0}, "F": {"Vzz_1e21_V_per_m2": -2.62, "asymmetry": 0.3}}}, "structure": {"cell": {"a": 5.488, "c": 10.953}, "sites": [["Ca", "2a", 0, 0, 0], ["Hg", "2b", 0, 0, 0.5], ["Hg", "2c", 0, 0.5, 0.25], ["Cd", "2d", 0, 0.5, 0.75], ["F", "16j", 0.2424, 0.2507, 0.8747]], "relaxed_in": "r²SCAN", "starting_structure": "a calculated one from the Alexandria database"}, "ground_state": {"method": "r²SCAN", "program": "dft", "energy_above_hull_meV_per_atom": 2, "magnetic_order": "none"}, "notes_on_the_results": {"notes": ["We haven't compared a gradient at Hg1 and Hg2 with measurement, so the known error doesn't cover it."]}, "run_times": {"this_property": ["r²SCAN single point with electric field gradients (12 atoms, 245 k-points): 18 s on 4 vCPUs (Intel Xeon)."]}}